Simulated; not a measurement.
{"formula": "NiSb2O6", "space_group": "P4_2/mnm", "property": "core-level binding energy in X-ray photoemission", "of": {"line": "O 1s"}, "method": {"name": "HSE06 without the valence electrons' spin–orbit coupling, with a core electron taken out of one atom in a supercell of 72 atoms, and the valence electrons relaxed (ΔSCF)", "program": "dft", "known_error": "In our tests without moments, this calculation in HSE06 missed 25 measured lines of B to Ti by 0.45 eV on average, mostly on the low side."}, "notes": ["The spins were started in the crystal's antiferromagnetic order, but without its U.", "Counted from the valence band's top, an energy tells as much of that top as of the atom's charge, and a spectrum that is counted from the Fermi level would lie higher.", "The sites of O are numbered as the structure lists them, and a value without a site is the mean over its atoms.", "The energies are the calculation's own, with no measured line to set their scale. In the supercell, the DFT code's search for a lower state of the electrons was off. Satellites, vibrations and surfaces are left out.", "The remaining notes are on the crystal's structure and ground state.", "In our tests on oxides of divalent Mn or Ni, the gap in r²SCAN with a U was mostly too narrow, by up to 1.8 eV.", "r²SCAN+U can choose the wrong magnetic order, or give one to a crystal that really has none."], "values": {"binding_energy_from_the_valence_band_top_eV": 527.34, "binding_energy_from_the_valence_band_top_by_site_eV": {"O1": 527.35, "O2": 527.34}, "counted_from": "the valence band's top"}, "structure": {"cell": {"a": 4.661, "c": 9.256}, "sites": [["Ni", "2a", 0, 0, 0], ["Sb", "4e", 0, 0, 0.3323], ["O", "4f", 0.3097, 0.3097, 0], ["O", "8j", 0.302, 0.302, 0.3284]], "relaxed_in": "r²SCAN+U (U = 2.4 eV on Ni)", "starting_structure": "a calculated one from the Materials Project"}, "ground_state": {"method": "r²SCAN+U", "program": "dft", "energy_above_hull_meV_per_atom": 0, "magnetic_order": "antiferromagnetic"}, "notes_on_the_results": {"notes": ["The same calculation in plain r²SCAN gives a mean of 529.45 eV. Part of that difference is the core's own, and alike in all of the element's crystals.", "The hole leaves the supercell charged. The DFT code adds 0.47 eV for its periodic images, with the electrons' permittivity of 4.6 to 4.9 that it gives in PBEsol+U."]}, "run_times": {"this_property": ["HSE06 single point (36 atoms, 32 k-points, spin-polarised): 78 s on 16 vCPUs (AMD EPYC).", "PBEsol+U DFPT permittivity and Born charges with their ground state (36 atoms, 60 k-points, 240-point k-mesh for the field's response in a reduced basis, spin-polarised): 11 min on 32 vCPUs (AMD EPYC).", "pydefect, image-charge correction: 2 s on 4 vCPUs (AMD EPYC).", "HSE06 ΔSCF core-level binding energy from a ground state and a core-hole run, 2 runs (72 atoms, 16 k-points, spin-polarised): 31 min to 1.7 h each on 32 vCPUs.", "r²SCAN+U single point (36 atoms, 32 k-points, spin-polarised): 15 s on 16 vCPUs (AMD EPYC).", "r²SCAN single point (36 atoms, 32 k-points, spin-polarised): 15 s on 16 vCPUs (AMD EPYC).", "r²SCAN ΔSCF core-level binding energy from a ground state and a core-hole run, 2 runs (72 atoms, 16 k-points, spin-polarised): 2.5 to 3.1 min each on 16 vCPUs (AMD EPYC).", "Together these used 78 vCPU-hours."]}}